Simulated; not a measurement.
{"material": "amorphous La₀.₇B₀.₃O₁.₀₉N₀.₂₇ on 4H-SiC", "family": "amorphous insulators on GaN and silicon carbide", "design": {"channel": "4H-SiC", "host": "La", "guest": "B", "share": 0.3, "nitrogen": 0.2}, "what": "one periodic stack of amorphous La₀.₇B₀.₃O₁.₀₉N₀.₂₇ and 4H-SiC(0001), with two interfaces", "formula": "La28B12C120H24N12O54Si120", "method": "Quenched from the melt with the learned potential PET-MAD, and partly relaxed in r²SCAN with the channel's inner planes held. The barriers use this stack's line-up, HSE06 edges for the channel, and dielectric-dependent PBE0 edges for the vibrating glass. The channel is two mirrored halves, whose backs are capped with hydrogen and face each other across a gap.", "check_against_measurements": {"summary": "Barriers for holes were compared with 18 photoemission values from three groups, mostly of simple oxides on GaN. A change of insulator within one group's values was 0.63 eV off, against 1.03 eV for predicting no change, but among the metal oxides alone it was hardly better than predicting no change. Barriers for electrons failed the same check (1.6 eV off, no better than no change), and oxynitrides, the interface's own dipole and the other properties are unchecked.", "properties": {"barrier for holes": {"bar": "missed, with an error in a change of 0.63 eV, where 0.5 was allowed and predicting no change gives 1.03", "least_change_taken_as_resolved": "0.65 eV"}}, "failed": {"barrier for electrons": "an error in a change of 1.63 eV, against a bar of 0.50 and 1.60 for predicting no change"}}, "known_limit": "Against 12 measured cases on GaN and SiC, ten of this method's conduction edges were within about 0.8 eV, as often high as low. MgO's was about 3 eV too low, and that of an oxide of Al and Ti 1.5 eV too high. So a change in the barrier for electrons between insulators was no better than predicting none.", "caveats": ["By our own rule, a cell is partly crystallised if its cations' strongest Bragg peak is over half a perfect crystal's. Glassy ones have 0.15 to 0.4 of it, and some lie between.", "The hybrid's gaps of these glasses can miss those of real films by about 2 eV either way. Silica's is 9.9 eV against a measured 8.9 (Afanas'ev and Stesmans, 2000), and MgO's barriers on GaN are 2.3 eV for holes and 0.1 for electrons, against a measured 1.2 and 2.8 (Supardan and colleagues, 2019)."], "quench_ps": 13.8, "partly_crystallised": false, "strongest_bragg_peak_of_the_cations": 0.266, "barriers_ev": {"electrons": 0.007, "holes": 1.261}, "r2scan_gap_at_one_k_point_ev": 2.072, "largest_force_left_ev_angstrom": 0.077, "structure_from_learned_potential": {"lattice_angstrom": [[9.228, 5.328, 0.0], [-9.228, 5.328, 0.0], [0.0, 0.0, 46.219]], "sites_fractional": [["Si", 0.0011, 0.5028, 0.5932], ["Si", 0.1651, 0.8363, 0.5926], ["Si", 0.0067, 0.0013, 0.5907], ["Si", 0.1698, 0.3334, 0.5901], ["Si", 0.333, 0.6647, 0.5934], ["Si", 0.3402, 0.1783, 0.5935], ["Si", 0.5038, 0.5048, 0.5913], ["Si", 0.6697, 0.837, 0.5947], ["Si", 0.5014, 0.9995, 0.5959], ["Si", 0.67, 0.3408, 0.5906], ["Si", 0.8324, 0.6678, 0.5927], ["Si", 0.8404, 0.1705, 0.5956], ["C", 0.1683, 0.6703, 0.5801], ["C", 0.3361, 0.0051, 0.5818], ["C", 0.1714, 0.1671, 0.578], ["C", 0.3361, 0.5023, 0.5784], ["C", 0.501, 0.8349, 0.5806], ["C", 0.5029, 0.3371, 0.5777], ["C", 0.6686, 0.6721, 0.5789], ["C", 0.8378, 0.0036, 0.5805], ["C", 0.6694, 0.1687, 0.5818], ["C", 0.8371, 0.5036, 0.5783], ["C", 0.9996, 0.8323, 0.5784], ["C", 0.0013, 0.3359, 0.5795], ["Si", 0.1668, 0.6673, 0.5387], ["Si", 0.3342, 0.0011, 0.5393], ["Si", 0.1678, 0.1665, 0.5377], ["Si", 0.3343, 0.501, 0.538], ["Si", 0.5001, 0.8335, 0.5392], ["Si", 0.5, 0.3336, 0.5376], ["Si", 0.6668, 0.6679, 0.5384], ["Si", 0.8337, 0.0007, 0.539], ["Si", 0.6672, 0.1666, 0.5394], ["Si", 0.8341, 0.5007, 0.538], ["Si", 0.9994, 0.8325, 0.538], ["Si", 0.9993, 0.3334, 0.5386], ["C", 0.1667, 0.5, 0.5249], ["C", 0.3333, 0.8333, 0.5249], ["C", 0.1667, 1.0, 0.5249], ["C", 0.3333, 0.3333, 0.5249], ["C", 0.5, 0.6667, 0.5249], ["C", 0.5, 0.1667, 0.5249], ["C", 0.6667, 0.5, 0.5249], ["C", 0.8333, 0.8333, 0.5249], ["C", 0.6667, 1.0, 0.5249], ["C", 0.8333, 0.3333, 0.5249], ["C", 0.0, 0.6667, 0.5249], ["C", 0.0, 0.1667, 0.5249], ["Si", 0.1667, 0.5, 0.484], ["Si", 0.3333, 0.8333, 0.484], ["Si", 0.1667, 1.0, 0.484], ["Si", 0.3333, 0.3333, 0.484], ["Si", 0.5, 0.6667, 0.484], ["Si", 0.5, 0.1667, 0.484], ["Si", 0.6667, 0.5, 0.484], ["Si", 0.8333, 0.8333, 0.484], ["Si", 0.6667, 1.0, 0.484], ["Si", 0.8333, 0.3333, 0.484], ["Si", 0.0, 0.6667, 0.484], ["Si", 0.0, 0.1667, 0.484], ["C", 0.1667, 0.6667, 0.4703], ["C", 0.3333, 0.0, 0.4703], ["C", 0.1667, 0.1667, 0.4703], ["C", 0.3333, 0.5, 0.4703], ["C", 0.5, 0.8333, 0.4703], ["C", 0.5, 0.3333, 0.4703], ["C", 0.6667, 0.6667, 0.4703], ["C", 0.8333, 0.0, 0.4703], ["C", 0.6667, 0.1667, 0.4703], ["C", 0.8333, 0.5, 0.4703], ["C", 0.0, 0.8333, 0.4703], ["C", 0.0, 0.3333, 0.4703], ["Si", 0.1667, 0.6667, 0.4295], ["Si", 0.3333, 0.0, 0.4295], ["Si", 0.1667, 0.1667, 0.4295], ["Si", 0.3333, 0.5, 0.4295], ["Si", 0.5, 0.8333, 0.4295], ["Si", 0.5, 0.3333, 0.4295], ["Si", 0.6667, 0.6667, 0.4295], ["Si", 0.8333, 0.0, 0.4295], ["Si", 0.6667, 0.1667, 0.4295], ["Si", 0.8333, 0.5, 0.4295], ["Si", 0.0, 0.8333, 0.4295], ["Si", 0.0, 0.3333, 0.4295], ["C", 1.0, 0.5, 0.416], ["C", 0.1667, 0.8333, 0.416], ["C", 0.0, 0.0, 0.416], ["C", 0.1667, 0.3333, 0.416], ["C", 0.3333, 0.6667, 0.416], ["C", 0.3333, 0.1667, 0.416], ["C", 0.5, 0.5, 0.416], ["C", 0.6667, 0.8333, 0.416], ["C", 0.5, 1.0, 0.416], ["C", 0.6667, 0.3333, 0.416], ["C", 0.8333, 0.6667, 0.416], ["C", 0.8333, 0.1667, 0.416], ["Si", 1.0, 0.5, 0.375], ["Si", 0.1667, 0.8333, 0.375], ["Si", 0.0, 0.0, 0.375], ["Si", 0.1667, 0.3333, 0.375], ["Si", 0.3333, 0.6667, 0.375], ["Si", 0.3333, 0.1667, 0.375], ["Si", 0.5, 0.5, 0.375], ["Si", 0.6667, 0.8333, 0.375], ["Si", 0.5, 1.0, 0.375], ["Si", 0.6667, 0.3333, 0.375], ["Si", 0.8333, 0.6667, 0.375], ["Si", 0.8333, 0.1667, 0.375], ["C", 0.1667, 0.6667, 0.3614], ["C", 0.3333, 0.0, 0.3614], ["C", 0.1667, 0.1667, 0.3614], ["C", 0.3333, 0.5, 0.3614], ["C", 0.5, 0.8333, 0.3614], ["C", 0.5, 0.3333, 0.3614], ["C", 0.6667, 0.6667, 0.3614], ["C", 0.8333, 0.0, 0.3614], ["C", 0.6667, 0.1667, 0.3614], ["C", 0.8333, 0.5, 0.3614], ["C", 0.0, 0.8333, 0.3614], ["C", 0.0, 0.3333, 0.3614], ["H", 0.1667, 0.6667, 0.3382], ["H", 0.3333, 0.0, 0.3382], ["H", 0.1667, 0.1667, 0.3382], ["H", 0.3333, 0.5, 0.3382], ["H", 0.5, 0.8333, 0.3382], ["H", 0.5, 0.3333, 0.3382], ["H", 0.6667, 0.6667, 0.3382], ["H", 0.8333, 0.0, 0.3382], ["H", 0.6667, 0.1667, 0.3382], ["H", 0.8333, 0.5, 0.3382], ["H", 0.0, 0.8333, 0.3382], ["H", 0.0, 0.3333, 0.3382], ["Si", 0.9958, 0.4995, 0.9988], ["Si", 0.1658, 0.8435, 0.9996], ["Si", 0.001, 0.006, 0.0009], ["Si", 0.1638, 0.3331, 0.0037], ["Si", 0.3249, 0.6584, 0.9996], ["Si", 0.3305, 0.1687, 0.0002], ["Si", 0.4976, 0.4967, 0.9993], ["Si", 0.6631, 0.8288, 0.9991], ["Si", 0.4967, 0.9925, 0.9998], ["Si", 0.6644, 0.3297, 0.9964], ["Si", 0.834, 0.6675, 0.9981], ["Si", 0.8364, 0.1649, 0.0013], ["C", 0.163, 0.6704, 0.0124], ["C", 0.3347, 0.0023, 0.0136], ["C", 0.1661, 0.1679, 0.0155], ["C", 0.3331, 0.4986, 0.0145], ["C", 0.4955, 0.8261, 0.013], ["C", 0.5008, 0.332, 0.0125], ["C", 0.6658, 0.6643, 0.0124], ["C", 0.8298, 0.9961, 0.0137], ["C", 0.6659, 0.164, 0.0116], ["C", 0.8291, 0.4979, 0.0117], ["C", 0.9973, 0.8356, 0.0132], ["C", 0.9963, 0.3344, 0.0153], ["Si", 0.166, 0.6677, 0.0539], ["Si", 0.3336, 0.0002, 0.0544], ["Si", 0.1668, 0.1668, 0.0554], ["Si", 0.334, 0.5002, 0.0549], ["Si", 0.4989, 0.8316, 0.0542], ["Si", 0.5006, 0.3332, 0.0538], ["Si", 0.6667, 0.6663, 0.0539], ["Si", 0.8327, 0.9989, 0.0546], ["Si", 0.6665, 0.1668, 0.0537], ["Si", 0.8324, 0.4993, 0.0535], ["Si", 0.9993, 0.8334, 0.0542], ["Si", 0.9989, 0.3338, 0.0553], ["C", 0.1667, 0.5, 0.068], ["C", 0.3333, 0.8333, 0.068], ["C", 0.1667, 1.0, 0.068], ["C", 0.3333, 0.3333, 0.068], ["C", 0.5, 0.6667, 0.068], ["C", 0.5, 0.1667, 0.068], ["C", 0.6667, 0.5, 0.068], ["C", 0.8333, 0.8333, 0.068], ["C", 0.6667, 1.0, 0.068], ["C", 0.8333, 0.3333, 0.068], ["C", 0.0, 0.6667, 0.068], ["C", 0.0, 0.1667, 0.068], ["Si", 0.1667, 0.5, 0.109], ["Si", 0.3333, 0.8333, 0.109], ["Si", 0.1667, 1.0, 0.109], ["Si", 0.3333, 0.3333, 0.109], ["Si", 0.5, 0.6667, 0.109], ["Si", 0.5, 0.1667, 0.109], ["Si", 0.6667, 0.5, 0.109], ["Si", 0.8333, 0.8333, 0.109], ["Si", 0.6667, 1.0, 0.109], ["Si", 0.8333, 0.3333, 0.109], ["Si", 0.0, 0.6667, 0.109], ["Si", 0.0, 0.1667, 0.109], ["C", 0.1667, 0.6667, 0.1226], ["C", 0.3333, 0.0, 0.1226], ["C", 0.1667, 0.1667, 0.1226], ["C", 0.3333, 0.5, 0.1226], ["C", 0.5, 0.8333, 0.1226], ["C", 0.5, 0.3333, 0.1226], ["C", 0.6667, 0.6667, 0.1226], ["C", 0.8333, 0.0, 0.1226], ["C", 0.6667, 0.1667, 0.1226], ["C", 0.8333, 0.5, 0.1226], ["C", 0.0, 0.8333, 0.1226], ["C", 0.0, 0.3333, 0.1226], ["Si", 0.1667, 0.6667, 0.1634], ["Si", 0.3333, 0.0, 0.1634], ["Si", 0.1667, 0.1667, 0.1634], ["Si", 0.3333, 0.5, 0.1634], ["Si", 0.5, 0.8333, 0.1634], ["Si", 0.5, 0.3333, 0.1634], ["Si", 0.6667, 0.6667, 0.1634], ["Si", 0.8333, 0.0, 0.1634], ["Si", 0.6667, 0.1667, 0.1634], ["Si", 0.8333, 0.5, 0.1634], ["Si", 0.0, 0.8333, 0.1634], ["Si", 0.0, 0.3333, 0.1634], ["C", 1.0, 0.5, 0.1769], ["C", 0.1667, 0.8333, 0.1769], ["C", 0.0, 0.0, 0.1769], ["C", 0.1667, 0.3333, 0.1769], ["C", 0.3333, 0.6667, 0.1769], ["C", 0.3333, 0.1667, 0.1769], ["C", 0.5, 0.5, 0.1769], ["C", 0.6667, 0.8333, 0.1769], ["C", 0.5, 1.0, 0.1769], ["C", 0.6667, 0.3333, 0.1769], ["C", 0.8333, 0.6667, 0.1769], ["C", 0.8333, 0.1667, 0.1769], ["Si", 1.0, 0.5, 0.2179], ["Si", 0.1667, 0.8333, 0.2179], ["Si", 0.0, 0.0, 0.2179], ["Si", 0.1667, 0.3333, 0.2179], ["Si", 0.3333, 0.6667, 0.2179], ["Si", 0.3333, 0.1667, 0.2179], ["Si", 0.5, 0.5, 0.2179], ["Si", 0.6667, 0.8333, 0.2179], ["Si", 0.5, 1.0, 0.2179], ["Si", 0.6667, 0.3333, 0.2179], ["Si", 0.8333, 0.6667, 0.2179], ["Si", 0.8333, 0.1667, 0.2179], ["C", 0.1667, 0.6667, 0.2316], ["C", 0.3333, 0.0, 0.2316], ["C", 0.1667, 0.1667, 0.2316], ["C", 0.3333, 0.5, 0.2316], ["C", 0.5, 0.8333, 0.2316], ["C", 0.5, 0.3333, 0.2316], ["C", 0.6667, 0.6667, 0.2316], ["C", 0.8333, 0.0, 0.2316], ["C", 0.6667, 0.1667, 0.2316], ["C", 0.8333, 0.5, 0.2316], ["C", 0.0, 0.8333, 0.2316], ["C", 0.0, 0.3333, 0.2316], ["H", 0.1667, 0.6667, 0.2547], ["H", 0.3333, 0.0, 0.2547], ["H", 0.1667, 0.1667, 0.2547], ["H", 0.3333, 0.5, 0.2547], ["H", 0.5, 0.8333, 0.2547], ["H", 0.5, 0.3333, 0.2547], ["H", 0.6667, 0.6667, 0.2547], ["H", 0.8333, 0.0, 0.2547], ["H", 0.6667, 0.1667, 0.2547], ["H", 0.8333, 0.5, 0.2547], ["H", 0.0, 0.8333, 0.2547], ["H", 0.0, 0.3333, 0.2547], ["O", 0.2055, 0.6676, 0.7466], ["La", 0.2307, 0.1968, 0.7877], ["La", 0.3909, 0.46, 0.8601], ["O", 0.6644, 0.3221, 0.9603], ["La", 0.0856, 0.9939, 0.874], ["O", 0.6727, 0.8457, 0.6299], ["O", 0.4068, 0.8545, 0.8021], ["O", 0.9832, 0.895, 0.7603], ["N", 0.6621, 0.7392, 0.6923], ["La", 0.8436, 0.305, 0.9258], ["N", 0.0648, 0.9119, 0.6731], ["O", 0.076, 0.7762, 0.8671], ["N", 0.806, 0.6411, 0.6294], ["O", 0.5482, 0.8967, 0.7333], ["La", 0.5557, 0.2248, 0.8616], ["La", 0.4542, 0.7642, 0.9302], ["O", 0.7509, 0.9554, 0.8742], ["La", 0.2624, 0.1467, 0.6912], ["O", 0.8491, 0.6672, 0.8111], ["O", 0.5646, 0.69, 0.7865], ["O", 0.028, 0.9933, 0.6264], ["B", 0.4019, 0.3575, 0.642], ["O", 0.3048, 0.83, 0.9058], ["B", 0.6379, 0.0165, 0.7176], ["La", 0.3052, 0.5944, 0.792], ["O", 0.8485, 0.1728, 0.6313], ["O", 0.6584, 0.8239, 0.9633], ["O", 0.741, 0.5835, 0.7517], ["O", 0.7061, 0.1482, 0.7321], ["B", 0.0143, 0.0073, 0.7419], ["O", 0.712, 0.5273, 0.6852], ["La", 0.9832, 0.6648, 0.7735], ["O", 0.3565, 0.216, 0.6296], ["O", 0.4621, 0.5702, 0.9063], ["O", 0.7119, 0.3238, 0.8217], ["La", 0.8254, 0.9451, 0.9265], ["B", 0.0332, 0.2846, 0.8628], ["O", 0.9471, 0.3355, 0.8663], ["O", 0.4772, 0.2985, 0.9036], ["N", 0.652, 0.0787, 0.9057], ["O", 0.8773, 0.4067, 0.7619], ["La", 0.4783, 0.7827, 0.6637], ["B", 0.1622, 0.0421, 0.9531], ["N", 0.0149, 0.4929, 0.9612], ["La", 0.9722, 0.6371, 0.6664], ["O", 0.8675, 0.1603, 0.9657], ["B", 0.0836, 0.9196, 0.6432], ["La", 0.3032, 0.3406, 0.9305], ["O", 0.9005, 0.0144, 0.7288], ["O", 0.1092, 0.322, 0.7753], ["O", 0.4665, 0.2417, 0.7715], ["La", 0.0504, 0.7213, 0.9255], ["La", 0.9723, 0.2747, 0.7296], ["O", 0.3221, 0.6468, 0.6284], ["La", 0.9095, 0.3071, 0.8052], ["B", 0.1452, 0.483, 0.9617], ["N", 0.287, 0.6127, 0.9629], ["La", 0.3009, 0.8235, 0.8517], ["N", 0.1226, 0.2378, 0.8555], ["B", 0.22, 0.6629, 0.7189], ["B", 0.6693, 0.5113, 0.6309], ["O", 0.8444, 0.4988, 0.9029], ["La", 0.6694, 0.5399, 0.9262], ["La", 0.6847, 0.3684, 0.7271], ["O", 0.1656, 0.0269, 0.9214], ["O", 0.0008, 0.5054, 0.6287], ["La", 0.881, 0.5634, 0.8519], ["O", 0.0747, 0.5737, 0.8128], ["O", 0.1616, 0.8836, 0.9644], ["O", 0.5043, 0.9964, 0.6315], ["N", 0.1393, 0.3382, 0.9665], ["O", 0.843, 0.6701, 0.9626], ["La", 0.126, 0.4158, 0.6599], ["O", 0.6701, 0.3746, 0.6267], ["O", 0.8781, 0.7878, 0.9046], ["La", 0.6679, 0.2062, 0.6607], ["O", 0.6088, 0.4763, 0.8511], ["O", 0.7355, 0.0541, 0.7948], ["O", 0.1425, 0.8433, 0.6287], ["O", 0.5666, 0.9975, 0.8557], ["La", 0.8707, 0.984, 0.6671], ["La", 0.6406, 0.8574, 0.826], ["N", 0.0268, 0.046, 0.9636], ["N", 0.3063, 0.161, 0.9634], ["O", 0.4893, 0.9702, 0.9648], ["O", 0.4934, 0.4885, 0.9638], ["O", 0.1548, 0.1211, 0.7386], ["O", 0.3996, 0.6626, 0.8422], ["O", 0.1799, 0.3222, 0.6242], ["O", 0.3113, 0.0646, 0.8503], ["O", 0.368, 0.4105, 0.8083], ["O", 0.881, 0.39, 0.6921], ["B", 0.6605, 0.0139, 0.8796], ["O", 0.5022, 0.198, 0.6956], ["La", 0.708, 0.7868, 0.7461], ["La", 0.5352, 0.0489, 0.7747], ["La", 0.4283, 0.0785, 0.93], ["N", 0.2274, 0.6516, 0.6908], ["O", 0.6676, 0.0136, 0.6885], ["O", 0.3548, 0.3678, 0.6685], ["La", 0.6126, 0.4769, 0.7976], ["B", 0.6807, 0.6293, 0.6873], ["B", 0.0175, 0.191, 0.9553], ["N", 0.5223, 0.4916, 0.6288], ["O", 0.0526, 0.211, 0.6874], ["O", 0.0146, 0.2, 0.9238]]}, "structure_after_r2scan": {"lattice_angstrom": [[9.228, 5.328, 0.0], [-9.228, 5.328, 0.0], [0.0, 0.0, 46.219]], "sites_fractional": [["Si", 0.0003, 0.5016, 0.5931], ["Si", 0.1639, 0.8345, 0.5924], ["Si", 0.0059, 0.0001, 0.5909], ["Si", 0.1711, 0.333, 0.5903], ["Si", 0.3317, 0.6633, 0.5932], ["Si", 0.3392, 0.1761, 0.5934], ["Si", 0.5024, 0.5035, 0.5914], ["Si", 0.6682, 0.8353, 0.5947], ["Si", 0.499, 0.9967, 0.5958], ["Si", 0.6691, 0.3399, 0.591], ["Si", 0.8311, 0.6664, 0.5928], ["Si", 0.8405, 0.169, 0.5957], ["C", 0.1673, 0.6692, 0.5799], ["C", 0.3348, 0.0033, 0.5817], ["C", 0.1703, 0.1659, 0.578], ["C", 0.3358, 0.5018, 0.5782], ["C", 0.5001, 0.8335, 0.5805], ["C", 0.502, 0.3357, 0.5778], ["C", 0.6676, 0.6708, 0.579], ["C", 0.837, 0.002, 0.5807], ["C", 0.6686, 0.1677, 0.5823], ["C", 0.8361, 0.5022, 0.5783], ["C", 0.9986, 0.8313, 0.5785], ["C", 0.0019, 0.3348, 0.5798], ["Si", 0.1667, 0.6671, 0.5387], ["Si", 0.3338, 0.0008, 0.5393], ["Si", 0.1676, 0.1662, 0.5378], ["Si", 0.3344, 0.5009, 0.538], ["Si", 0.4999, 0.8331, 0.5392], ["Si", 0.4998, 0.3333, 0.5378], ["Si", 0.6666, 0.6676, 0.5385], ["Si", 0.8337, 0.0004, 0.5391], ["Si", 0.6671, 0.1666, 0.5395], ["Si", 0.834, 0.5005, 0.5381], ["Si", 0.9989, 0.832, 0.538], ["Si", 0.9996, 0.3332, 0.5387], ["C", 0.1667, 0.5, 0.5249], ["C", 0.3333, 0.8333, 0.5249], ["C", 0.1667, 1.0, 0.5249], ["C", 0.3333, 0.3333, 0.5249], ["C", 0.5, 0.6667, 0.5249], ["C", 0.5, 0.1667, 0.5249], ["C", 0.6667, 0.5, 0.5249], ["C", 0.8333, 0.8333, 0.5249], ["C", 0.6667, 1.0, 0.5249], ["C", 0.8333, 0.3333, 0.5249], ["C", 0.0, 0.6667, 0.5249], ["C", 0.0, 0.1667, 0.5249], ["Si", 0.1667, 0.5, 0.484], ["Si", 0.3333, 0.8333, 0.484], ["Si", 0.1667, 1.0, 0.484], ["Si", 0.3333, 0.3333, 0.484], ["Si", 0.5, 0.6667, 0.484], ["Si", 0.5, 0.1667, 0.484], ["Si", 0.6667, 0.5, 0.484], ["Si", 0.8333, 0.8333, 0.484], ["Si", 0.6667, 1.0, 0.484], ["Si", 0.8333, 0.3333, 0.484], ["Si", 0.0, 0.6667, 0.484], ["Si", 0.0, 0.1667, 0.484], ["C", 0.1667, 0.6667, 0.4703], ["C", 0.3333, 0.0, 0.4703], ["C", 0.1667, 0.1667, 0.4703], ["C", 0.3333, 0.5, 0.4703], ["C", 0.5, 0.8333, 0.4703], ["C", 0.5, 0.3333, 0.4703], ["C", 0.6667, 0.6667, 0.4703], ["C", 0.8333, 0.0, 0.4703], ["C", 0.6667, 0.1667, 0.4703], ["C", 0.8333, 0.5, 0.4703], ["C", 0.0, 0.8333, 0.4703], ["C", 0.0, 0.3333, 0.4703], ["Si", 0.1667, 0.6667, 0.4295], ["Si", 0.3333, 0.0, 0.4295], ["Si", 0.1667, 0.1667, 0.4295], ["Si", 0.3333, 0.5, 0.4295], ["Si", 0.5, 0.8333, 0.4295], ["Si", 0.5, 0.3333, 0.4295], ["Si", 0.6667, 0.6667, 0.4295], ["Si", 0.8333, 0.0, 0.4295], ["Si", 0.6667, 0.1667, 0.4295], ["Si", 0.8333, 0.5, 0.4295], ["Si", 0.0, 0.8333, 0.4295], ["Si", 0.0, 0.3333, 0.4295], ["C", 1.0, 0.5, 0.416], ["C", 0.1667, 0.8333, 0.416], ["C", 0.0, 0.0, 0.416], ["C", 0.1667, 0.3333, 0.416], ["C", 0.3333, 0.6667, 0.416], ["C", 0.3333, 0.1667, 0.416], ["C", 0.5, 0.5, 0.416], ["C", 0.6667, 0.8333, 0.416], ["C", 0.5, 1.0, 0.416], ["C", 0.6667, 0.3333, 0.416], ["C", 0.8333, 0.6667, 0.416], ["C", 0.8333, 0.1667, 0.416], ["Si", 1.0, 0.5, 0.375], ["Si", 0.1667, 0.8333, 0.375], ["Si", 0.0, 0.0, 0.375], ["Si", 0.1667, 0.3333, 0.375], ["Si", 0.3333, 0.6667, 0.375], ["Si", 0.3333, 0.1667, 0.375], ["Si", 0.5, 0.5, 0.375], ["Si", 0.6667, 0.8333, 0.375], ["Si", 0.5, 1.0, 0.375], ["Si", 0.6667, 0.3333, 0.375], ["Si", 0.8333, 0.6667, 0.375], ["Si", 0.8333, 0.1667, 0.375], ["C", 0.1667, 0.6667, 0.3614], ["C", 0.3333, 0.0, 0.3614], ["C", 0.1667, 0.1667, 0.3614], ["C", 0.3333, 0.5, 0.3614], ["C", 0.5, 0.8333, 0.3614], ["C", 0.5, 0.3333, 0.3614], ["C", 0.6667, 0.6667, 0.3614], ["C", 0.8333, 0.0, 0.3614], ["C", 0.6667, 0.1667, 0.3614], ["C", 0.8333, 0.5, 0.3614], ["C", 0.0, 0.8333, 0.3614], ["C", 0.0, 0.3333, 0.3614], ["H", 0.1667, 0.6667, 0.3382], ["H", 0.3333, 0.0, 0.3382], ["H", 0.1667, 0.1667, 0.3382], ["H", 0.3333, 0.5, 0.3382], ["H", 0.5, 0.8333, 0.3382], ["H", 0.5, 0.3333, 0.3382], ["H", 0.6667, 0.6667, 0.3382], ["H", 0.8333, 0.0, 0.3382], ["H", 0.6667, 0.1667, 0.3382], ["H", 0.8333, 0.5, 0.3382], ["H", 0.0, 0.8333, 0.3382], ["H", 0.0, 0.3333, 0.3382], ["Si", 0.9958, 0.4987, 0.999], ["Si", 0.165, 0.8427, 0.0001], ["Si", 0.0002, 0.0048, 0.0013], ["Si", 0.1644, 0.3327, 0.0039], ["Si", 0.3248, 0.6582, 0.9998], ["Si", 0.3308, 0.1678, 0.0002], ["Si", 0.4976, 0.4962, 0.9993], ["Si", 0.6638, 0.8289, 0.9992], ["Si", 0.4965, 0.9924, 0.9999], ["Si", 0.6642, 0.3293, 0.9968], ["Si", 0.8333, 0.6664, 0.9983], ["Si", 0.836, 0.1643, 0.0018], ["C", 0.1628, 0.6701, 0.0125], ["C", 0.3345, 0.0016, 0.0137], ["C", 0.1663, 0.1672, 0.0156], ["C", 0.3335, 0.4986, 0.0146], ["C", 0.4959, 0.8262, 0.0129], ["C", 0.5006, 0.3316, 0.0126], ["C", 0.6656, 0.6641, 0.0124], ["C", 0.8296, 0.9957, 0.0141], ["C", 0.6657, 0.1636, 0.0118], ["C", 0.8294, 0.4974, 0.0118], ["C", 0.9964, 0.8344, 0.0134], ["C", 0.9968, 0.334, 0.0155], ["Si", 0.1659, 0.6677, 0.0539], ["Si", 0.3336, 0.0002, 0.0544], ["Si", 0.1669, 0.1668, 0.0554], ["Si", 0.3341, 0.5, 0.0549], ["Si", 0.4988, 0.8313, 0.0541], ["Si", 0.5004, 0.3329, 0.0538], ["Si", 0.6666, 0.6661, 0.0538], ["Si", 0.8325, 0.9986, 0.0547], ["Si", 0.6664, 0.1666, 0.0538], ["Si", 0.8325, 0.4992, 0.0536], ["Si", 0.9989, 0.8332, 0.0543], ["Si", 0.9989, 0.3337, 0.0553], ["C", 0.1667, 0.5, 0.068], ["C", 0.3333, 0.8333, 0.068], ["C", 0.1667, 1.0, 0.068], ["C", 0.3333, 0.3333, 0.068], ["C", 0.5, 0.6667, 0.068], ["C", 0.5, 0.1667, 0.068], ["C", 0.6667, 0.5, 0.068], ["C", 0.8333, 0.8333, 0.068], ["C", 0.6667, 1.0, 0.068], ["C", 0.8333, 0.3333, 0.068], ["C", 0.0, 0.6667, 0.068], ["C", 0.0, 0.1667, 0.068], ["Si", 0.1667, 0.5, 0.109], ["Si", 0.3333, 0.8333, 0.109], ["Si", 0.1667, 1.0, 0.109], ["Si", 0.3333, 0.3333, 0.109], ["Si", 0.5, 0.6667, 0.109], ["Si", 0.5, 0.1667, 0.109], ["Si", 0.6667, 0.5, 0.109], ["Si", 0.8333, 0.8333, 0.109], ["Si", 0.6667, 1.0, 0.109], ["Si", 0.8333, 0.3333, 0.109], ["Si", 0.0, 0.6667, 0.109], ["Si", 0.0, 0.1667, 0.109], ["C", 0.1667, 0.6667, 0.1226], ["C", 0.3333, 0.0, 0.1226], ["C", 0.1667, 0.1667, 0.1226], ["C", 0.3333, 0.5, 0.1226], ["C", 0.5, 0.8333, 0.1226], ["C", 0.5, 0.3333, 0.1226], ["C", 0.6667, 0.6667, 0.1226], ["C", 0.8333, 0.0, 0.1226], ["C", 0.6667, 0.1667, 0.1226], ["C", 0.8333, 0.5, 0.1226], ["C", 0.0, 0.8333, 0.1226], ["C", 0.0, 0.3333, 0.1226], ["Si", 0.1667, 0.6667, 0.1634], ["Si", 0.3333, 0.0, 0.1634], ["Si", 0.1667, 0.1667, 0.1634], ["Si", 0.3333, 0.5, 0.1634], ["Si", 0.5, 0.8333, 0.1634], ["Si", 0.5, 0.3333, 0.1634], ["Si", 0.6667, 0.6667, 0.1634], ["Si", 0.8333, 0.0, 0.1634], ["Si", 0.6667, 0.1667, 0.1634], ["Si", 0.8333, 0.5, 0.1634], ["Si", 0.0, 0.8333, 0.1634], ["Si", 0.0, 0.3333, 0.1634], ["C", 1.0, 0.5, 0.1769], ["C", 0.1667, 0.8333, 0.1769], ["C", 0.0, 0.0, 0.1769], ["C", 0.1667, 0.3333, 0.1769], ["C", 0.3333, 0.6667, 0.1769], ["C", 0.3333, 0.1667, 0.1769], ["C", 0.5, 0.5, 0.1769], ["C", 0.6667, 0.8333, 0.1769], ["C", 0.5, 1.0, 0.1769], ["C", 0.6667, 0.3333, 0.1769], ["C", 0.8333, 0.6667, 0.1769], ["C", 0.8333, 0.1667, 0.1769], ["Si", 1.0, 0.5, 0.2179], ["Si", 0.1667, 0.8333, 0.2179], ["Si", 0.0, 0.0, 0.2179], ["Si", 0.1667, 0.3333, 0.2179], ["Si", 0.3333, 0.6667, 0.2179], ["Si", 0.3333, 0.1667, 0.2179], ["Si", 0.5, 0.5, 0.2179], ["Si", 0.6667, 0.8333, 0.2179], ["Si", 0.5, 1.0, 0.2179], ["Si", 0.6667, 0.3333, 0.2179], ["Si", 0.8333, 0.6667, 0.2179], ["Si", 0.8333, 0.1667, 0.2179], ["C", 0.1667, 0.6667, 0.2316], ["C", 0.3333, 0.0, 0.2316], ["C", 0.1667, 0.1667, 0.2316], ["C", 0.3333, 0.5, 0.2316], ["C", 0.5, 0.8333, 0.2316], ["C", 0.5, 0.3333, 0.2316], ["C", 0.6667, 0.6667, 0.2316], ["C", 0.8333, 0.0, 0.2316], ["C", 0.6667, 0.1667, 0.2316], ["C", 0.8333, 0.5, 0.2316], ["C", 0.0, 0.8333, 0.2316], ["C", 0.0, 0.3333, 0.2316], ["H", 0.1667, 0.6667, 0.2547], ["H", 0.3333, 0.0, 0.2547], ["H", 0.1667, 0.1667, 0.2547], ["H", 0.3333, 0.5, 0.2547], ["H", 0.5, 0.8333, 0.2547], ["H", 0.5, 0.3333, 0.2547], ["H", 0.6667, 0.6667, 0.2547], ["H", 0.8333, 0.0, 0.2547], ["H", 0.6667, 0.1667, 0.2547], ["H", 0.8333, 0.5, 0.2547], ["H", 0.0, 0.8333, 0.2547], ["H", 0.0, 0.3333, 0.2547], ["O", 0.2, 0.6488, 0.7466], ["La", 0.2347, 0.1876, 0.7868], ["La", 0.392, 0.4498, 0.8605], ["O", 0.6647, 0.3216, 0.9608], ["La", 0.0879, 0.9875, 0.8734], ["O", 0.6701, 0.8432, 0.63], ["O", 0.4006, 0.8439, 0.8018], ["O", 0.9918, 0.8879, 0.7608], ["N", 0.6562, 0.7303, 0.6928], ["La", 0.8359, 0.2979, 0.9271], ["N", 0.059, 0.9019, 0.6729], ["O", 0.0738, 0.7668, 0.8675], ["N", 0.8029, 0.64, 0.6295], ["O", 0.5458, 0.8865, 0.7338], ["La", 0.5559, 0.2137, 0.8613], ["La", 0.4551, 0.7591, 0.9308], ["O", 0.7473, 0.9487, 0.8749], ["La", 0.2625, 0.1374, 0.6899], ["O", 0.851, 0.6603, 0.8116], ["O", 0.5649, 0.6785, 0.7867], ["O", 0.028, 0.9914, 0.6267], ["B", 0.3986, 0.3534, 0.6419], ["O", 0.3015, 0.8209, 0.9063], ["B", 0.6344, 0.0064, 0.718], ["La", 0.3035, 0.5832, 0.792], ["O", 0.8506, 0.1714, 0.6315], ["O", 0.6619, 0.8259, 0.9633], ["O", 0.7417, 0.5752, 0.7516], ["O", 0.7043, 0.1373, 0.7329], ["B", 0.0179, 0.9979, 0.7421], ["O", 0.7043, 0.5176, 0.6842], ["La", 0.9824, 0.6538, 0.7738], ["O", 0.3557, 0.2117, 0.6296], ["O", 0.4588, 0.564, 0.9064], ["O", 0.7109, 0.3121, 0.8212], ["La", 0.8302, 0.943, 0.9263], ["B", 0.0339, 0.2781, 0.8635], ["O", 0.9468, 0.3287, 0.8655], ["O", 0.4733, 0.2902, 0.9031], ["N", 0.6483, 0.0784, 0.9046], ["O", 0.8748, 0.396, 0.7625], ["La", 0.4726, 0.7736, 0.6637], ["B", 0.1594, 0.0345, 0.9538], ["N", 0.0144, 0.4905, 0.9613], ["La", 0.9663, 0.6317, 0.666], ["O", 0.8673, 0.1585, 0.9662], ["B", 0.0802, 0.9133, 0.6429], ["La", 0.2981, 0.3315, 0.9308], ["O", 0.902, 0.0047, 0.7301], ["O", 0.1093, 0.3143, 0.7753], ["O", 0.4664, 0.2305, 0.7723], ["La", 0.0486, 0.7166, 0.926], ["La", 0.9686, 0.2648, 0.7298], ["O", 0.3196, 0.6443, 0.6283], ["La", 0.9117, 0.2978, 0.8058], ["B", 0.1451, 0.4814, 0.9618], ["N", 0.286, 0.6115, 0.9631], ["La", 0.2976, 0.8115, 0.8513], ["N", 0.1257, 0.2327, 0.8574], ["B", 0.2162, 0.6473, 0.7189], ["B", 0.6662, 0.5098, 0.6314], ["O", 0.8448, 0.4941, 0.9033], ["La", 0.6674, 0.5361, 0.9263], ["La", 0.6847, 0.3592, 0.7263], ["O", 0.16, 0.0201, 0.9216], ["O", 0.9976, 0.5019, 0.6286], ["La", 0.8804, 0.554, 0.8523], ["O", 0.0766, 0.5658, 0.8133], ["O", 0.159, 0.8841, 0.9647], ["O", 0.4986, 0.9903, 0.6315], ["N", 0.1394, 0.3367, 0.9666], ["O", 0.8422, 0.6682, 0.9628], ["La", 0.1165, 0.4058, 0.6591], ["O", 0.6693, 0.3739, 0.6272], ["O", 0.8717, 0.7784, 0.9047], ["La", 0.6628, 0.1958, 0.6594], ["O", 0.611, 0.4686, 0.8511], ["O", 0.7389, 0.042, 0.7966], ["O", 0.1394, 0.8379, 0.6285], ["O", 0.5621, 0.9852, 0.8555], ["La", 0.8652, 0.973, 0.667], ["La", 0.6398, 0.8441, 0.8268], ["N", 0.0263, 0.0448, 0.964], ["N", 0.3053, 0.1567, 0.9633], ["O", 0.4879, 0.9699, 0.9648], ["O", 0.4922, 0.4865, 0.9638], ["O", 0.1581, 0.1103, 0.7377], ["O", 0.3985, 0.6527, 0.8422], ["O", 0.1908, 0.3257, 0.6244], ["O", 0.3109, 0.0543, 0.85], ["O", 0.3688, 0.3994, 0.8085], ["O", 0.8751, 0.3812, 0.6924], ["B", 0.6567, 0.0077, 0.8794], ["O", 0.5014, 0.1865, 0.6954], ["La", 0.7076, 0.7776, 0.7462], ["La", 0.5394, 0.0425, 0.7762], ["La", 0.4222, 0.0701, 0.9296], ["N", 0.2221, 0.6375, 0.6906], ["O", 0.663, 0.0055, 0.6888], ["O", 0.355, 0.3615, 0.669], ["La", 0.6136, 0.4669, 0.7978], ["B", 0.6726, 0.6191, 0.6871], ["B", 0.0161, 0.1897, 0.9558], ["N", 0.5191, 0.4882, 0.6289], ["O", 0.0449, 0.2024, 0.6872], ["O", 0.0124, 0.1999, 0.9242]]}, "definitions": "The barrier for holes is the channel's valence edge less the insulator's, and that for electrons is the insulator's conduction edge less the channel's. By our own rule, the glass's valence edge passes over one filled level for every 20 anions, which in oxides usually puts it 0.2 to 0.7 eV under the highest, and with nitrogen can put it further. Its conduction edge passes over up to as many empty levels that are spread over fewer than ten atoms.", "run_times": ["r²SCAN and HSE06 on the channel's crystal (8 atoms): 8 s on 16 vCPUs (Intel Xeon).", "melt, quench and vibrations of the glass with PET-MAD, 6 runs (104 atoms): 1,012 to 1,452 s each on 4 vCPUs (Intel Xeon).", "r²SCAN relaxation of the glass in the DFT code, 6 runs (104 atoms): 184 to 1,135 s each on 16 vCPUs (AMD EPYC, Intel Xeon).", "levels of the glass in the DFT code, once with HSE06 and twice with dielectric-dependent PBE0, 6 runs (104 atoms): 271 to 829 s each on 16 vCPUs (AMD EPYC, Intel Xeon).", "melt and quench of the insulator on the channel with PET-MAD, 10 runs (274 atoms): 1,111 to 4,411 s each on 16 vCPUs (AMD EPYC).", "r²SCAN relaxation of the stack in the DFT code, 10 runs (370 atoms): 212 to 639 s each on 16 vCPUs (AMD EPYC, Intel Xeon)."]}